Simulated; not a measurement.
{"formula": "K2Pt(NO2)4Br2", "space_group": "P2_1/c", "property": "lattice thermal conductivity", "of": {"temperature_K": 300}, "method": {"name": "the phonons' Boltzmann equation with three-phonon, four-phonon and isotope scattering, and wave-like tunnelling between branches, on forces from r²SCAN", "program": "The DFT code, phono3py 4.13 and FourPhonon 1.3, with our own scripts for the force constants", "known_error": "In our tests near 300 K, some in PBEsol, crystals that were too anharmonic for this method or had imaginary modes came out at 0.3 to 4 times the measured value."}, "notes": ["The crystal is taken as perfectly ordered, and any mixing of its elements on one kind of site, as in a solid solution, would usually lower the conductivity, and greatly if their masses differ widely.", "An element's sites are numbered in the order in which the structure lists them.", "Wavevectors q are in the reciprocal axes of the conventional cell.", "The values leave out spin–orbit coupling.", "The remaining notes are on the crystal's structure and ground state.", "In our tests on compounds of Rh, Ir, Pd, Pt or Au with oxygen or a halogen, the gap in r²SCAN was typically 30 to 50% narrower than HSE06's, which may itself be too wide."], "caution": "Some of these results are doubtful; see the notes after them.", "values": {"conductivity_W_per_m_K": null}, "structure": {"cell": {"a": 7.34, "b": 9.383, "c": 9.502, "beta": 118.53}, "sites": [["K", "4e", 0.322, 0.0365, 0.654], ["Pt", "2a", 0, 0, 0], ["N", "4e", 0.1161, 0.0332, 0.2466], ["N", "4e", 0.1517, 0.6965, 0.5339], ["Br", "4e", 0.2996, 0.1275, 0.0055], ["O", "4e", 0.0045, 0.5737, 0.2071], ["O", "4e", 0.055, 0.7051, 0.9451], ["O", "4e", 0.3, 0.0131, 0.3392], ["O", "4e", 0.331, 0.7102, 0.64]], "relaxed_in": "r²SCAN", "starting_structure": "a calculated one from the Materials Cloud three-dimensional crystals database, as copied in the data set Massive Atomic Diversity"}, "ground_state": {"method": "r²SCAN", "program": "dft", "energy_above_hull_meV_per_atom": 21, "magnetic_order": "none"}, "notes_on_the_results": {"notes": ["The conductivity isn't settled, since the calculation gives its phonons a mean width of 38.4% of their frequencies, counting none as over 100%, which is too wide for the method, whose limit is 8%. That width may be the method's error, since the crystal has stiff bonds, with phonons up to 1542 cm⁻¹, and where such bonds swing, as in a molecular ion, this method can overstate four-phonon scattering. Without four-phonon scattering, whose calculated rates are unsure once they are so high, the mean width would be 3.9%. The fitted force constants give no imaginary phonon.", "The solution itself came to 0.51 W/(m K), as a mean over directions. That and the figures below may be far off, and count as no values. In our tests, crystals that were too anharmonic mostly came out at 0.4 to 0.9 times their measured conductivities, but CuI at 4 times. The force constants were fitted to the forces in 70 randomly displaced supercells, with Born charges found by perturbation theory with r²SCAN.", "By direction, the solution came to 0.57 W/(m K) along a, 0.40 along b and 0.48 along c, and its principal values are 0.40, 0.45 and 0.69. The lowest lies along b.", "The heat capacity is 1.76 MJ/(m³ K). In displacements as large as classical thermal motion's, the cubic forces are 15% of the harmonic ones. The strongest bonds set that figure, which says little of a loosely held atom. Over all the modes, most of which carry little heat, the phonons' widths are on average 38.4% of their frequencies, and would be 3.9% without four-phonon scattering. Four-phonon collisions make 48% of the scattering of those that carry the heat.", "Half of the heat is carried by phonons below 24 cm⁻¹, and nine tenths below 43, in a spectrum that reaches 1542 and whose widest gap runs from 852 to 1325. Half is carried by free paths of over 7.3 nm, in modes that hold 0.33% of the heat capacity. Half is carried by phonons that are faster than 1.7 km/s, and half by those that live longer than 4.4 ps. These medians follow whichever modes still carry the heat, so more scattering can raise them.", "By frequency, 36% of the heat is carried below 20 cm⁻¹, and from there, in steps of 10 cm⁻¹, the shares are 36, 15, 8 and 1%, with 5% above 60. By branch, counted from the lowest at each wavevector, the first 6 carry 23, 36, 27, 4, 4 and 1%, and the other 96 together 5%.", "These are the 8 modes with the largest shares of the heat on this mesh of 175 wavevectors, each with its number of equivalent wavevectors, its frequency, speed and lifetime, and their joint share: branch 2 at q = (0, 1/5, 0), ×2, 13 cm⁻¹, 1.8 km/s, 16 ps, 5.0%; branch 3 at q = (1/7, 0, 0), ×2, 24 cm⁻¹, 3.1 km/s, 5.2 ps, 4.7%; branch 3 at q = (0, 0, 1/5), ×2, 24 cm⁻¹, 2.9 km/s, 5.0 ps, 4.3%; branch 2 at q = (0, 0, 1/5), ×2, 15 cm⁻¹, 1.9 km/s, 11 ps, 3.8%; branch 3 at q = (0, 1/5, 0), ×2, 20 cm⁻¹, 2.7 km/s, 5.0 ps, 3.6%; branch 3 at q = (1/7, 0, −1/5), ×2, 22 cm⁻¹, 2.6 km/s, 5.1 ps, 3.6%; branch 1 at q = (0, 0, 1/5), ×2, 15 cm⁻¹, 1.8 km/s, 9.3 ps, 3.1%; branch 2 at q = (1/7, 1/5, 0), ×4, 20 cm⁻¹, 1.8 km/s, 5.3 ps, 3.0%. The modes nearest Γ also stand for the longer waves that the mesh misses, so their shares, and those of the lowest frequencies, depend on the mesh. The four-phonon rates are sampled at random, so the lifetime and share of a mode that is scattered mostly that way can be far off.", "It would be 48% higher without four-phonon scattering, the same with one isotope of each element, and the same by relaxation times. Tunnelling between modes gives 71% of it, or 0.36 W/(m K), which is left out of the shares of the heat above. Our own correction for the longest sound waves, which phono3py's mesh samples poorly, gives 7% of the conductivity. In grains of 100 nm, whose walls scatter every phonon, it is 0.50 W/(m K), or 98% as much. That includes 0.36 W/(m K) of tunnelling, which was calculated again with the walls' scattering added to the modes' widths. Of the heat in those grains, tunnelling aside, half is carried below 24 cm⁻¹ and nine tenths below 43, and the lowest three branches carry 85%. With tunnelling, the conductivity within such a grain is 0.55 W/(m K) along a, 0.38 along b and 0.46 along c. Tunnelling isn't calculated again for the mean values without four-phonon scattering and with one isotope of each element, but is held at 0.36 W/(m K).", "By the fitted force constants, the lowest optical mode at Γ is 32 cm⁻¹, with 32% of its kinetic energy on Pt, 25% on O (13% on O4), 24% on Br and 11% on K; and the lowest mode of the waves that double the cell, at q = (0, 1/2, 0), is 21 cm⁻¹, moving the atoms mostly along a, with 31% of its kinetic energy on Pt, 26% on Br, 22% on O and 12% on K. Under 40 cm⁻¹ the fit can be off by tens of cm⁻¹, and can hide a weak instability. A mode can be low because its atoms are heavy, so these shares needn't show which atom is held most loosely.", "At 300 K its phonons are strongly damped. Heat then also shifts their frequencies, which is left out, and can change the value by a third or more. The widths and the four-phonon share may be too high, and the conductivity too low, since the crystal has stiff bonds, with phonons up to 1542 cm⁻¹, and where such bonds swing, as in a molecular ion, this method can overstate four-phonon scattering.", "A separate calculation of its harmonic spectrum, by frozen waves, found no imaginary mode at its own wavevectors."]}, "run_times": {"this_property": ["Drawing of randomly displaced supercells: 4 s on 4 vCPUs (AMD EPYC).", "r²SCAN single point, 72 runs: from 12 s (102 atoms, 2 k-points) to 2.1 min (136 atoms, 2 k-points) on 16 vCPUs (Intel Xeon), summing to 36 min.", "r²SCAN single point, 2 runs (102 atoms, 1 k-point): 25 to 29 s each on 4 vCPUs (Intel Xeon).", "r²SCAN DFPT permittivity and Born charges with their ground state (34 atoms, 24 k-points, further k-points of its own for the field's response): 81 s on 16 vCPUs (Intel Xeon).", "phono3py and FourPhonon, phonon Boltzmann transport with three-phonon scattering and randomly sampled four-phonon processes, after a fit of force constants to given forces (34 atoms, 175 three-phonon q-points): 9.0 min on 16 vCPUs (Intel Xeon).", "Together these used 12 vCPU-hours."]}}